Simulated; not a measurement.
{"formula": "Co5(HPO4)2(PO4)2·4H2O", "space_group": "C2/c", "property": "refractive index and optical absorption", "method": {"name": "r²SCAN+U by independent particles, moved to HSE06's gap, without excitons, local fields, phonons or spin–orbit coupling", "program": "dft", "known_error": "We have no test on magnets, and in our tests on 54 other crystals with direct gaps over 1.2 eV, it missed the refractive index measured below the gap by 3% on average."}, "notes": ["In a magnet one shift for all transitions is crude, and those within an ion's own shell, which colour many such crystals, are missing.", "The onsets share the error of HSE06's gap. In our tests on 44 magnetic insulators of 3d metals, HSE06 missed the measured gap, mostly an edge of absorption, by 0.7 eV on average, and was usually too wide.", "Coordinates of k are in the reciprocal axes of the conventional cell.", "The remaining notes are on the crystal's structure and ground state.", "In our tests on oxides, the gap in r²SCAN with a U missed measured ones by 0.5 eV on average, and was about as often too wide as too narrow.", "r²SCAN+U can choose the wrong magnetic order, or give one to a crystal that really has none."], "values": {"refractive_index_at_long_wavelengths": 1.68, "electronic_permittivity": 2.81, "refractive_index_at_589_nm": 1.69, "birefringence_at_long_wavelengths": 0.006, "birefringence_at_589_nm": 0.006, "abbe_number": 62, "onset_of_direct_absorption_at_1_per_μm_eV": 4.96, "onset_above_band_gap_eV": 0.14, "onset_of_direct_absorption_at_10_per_μm_eV": 6.92, "direct_absorption_at_589_nm_per_μm": 0, "efficiency_of_an_ideal_solar_cell_0.5_μm_thick_by_direct_absorption_percent": 0.0}, "structure": {"cell": {"a": 17.268, "b": 8.925, "c": 9.293, "beta": 96.52}, "sites": [["Co", "4e", 0, 0.1007, 0.25], ["Co", "8f", 0.1751, 0.0232, 0.8697], ["Co", "8f", 0.1843, 0.4145, 0.8136], ["H", "8f", 0.0237, 0.2788, 0.0156], ["H", "8f", 0.0364, 0.4387, 0.8567], ["H", "8f", 0.067, 0.4121, 0.2809], ["H", "8f", 0.2018, 0.3726, 0.5229], ["H", "8f", 0.2357, 0.1493, 0.5905], ["P", "8f", 0.083, 0.1789, 0.592], ["P", "8f", 0.1611, 0.2598, 0.1286], ["O", "8f", 0.0103, 0.2855, 0.5809], ["O", "8f", 0.0743, 0.2656, 0.1605], ["O", "8f", 0.0781, 0.0657, 0.7134], ["O", "8f", 0.0805, 0.4943, 0.3494], ["O", "8f", 0.0836, 0.1044, 0.4433], ["O", "8f", 0.1563, 0.2739, 0.6334], ["O", "8f", 0.1643, 0.2334, 0.9646], ["O", "8f", 0.2024, 0.1299, 0.2159], ["O", "8f", 0.2033, 0.406, 0.1744], ["O", "8f", 0.2407, 0.4251, 0.469]], "relaxed_in": "r²SCAN+U (U = 2.3 eV on Co)", "starting_structure": "a calculated one from the Materials Project"}, "ground_state": {"method": "r²SCAN+U", "program": "dft", "energy_above_hull_meV_per_atom": 0, "magnetic_order": "ferrimagnetic"}, "notes_on_the_results": {"notes": ["Every transition is moved up by 1.13 eV, which makes the least direct gap 4.85 eV, as in HSE06. The band gap in HSE06 is 4.82 eV, and without a phonon or the flip of a spin nothing is absorbed between the two.", "The transition across r²SCAN+U's least direct gap, at the zone-boundary point k = (1, 0, 0), is forbidden or nearly so: its Kane energy 2|p|²/m is under 0.01 eV. No transition at that point up to 3.0 eV higher has a mean Kane energy of 1 eV.", "The polarisations' onsets lie close together: their spread, from where one reaches 1 per μm to where all do, is 0.04 eV."]}, "run_times": {"this_property": ["HSE06 single point with band energies (78 atoms, 9 k-points, bands at 7 k-points, spin-polarised): 2.0 min on 32 vCPUs (AMD EPYC).", "r²SCAN+U single point with independent-particle optics (78 atoms, 72 k-points, 36-point k-mesh for the optics, 467 bands, k·p interpolation between the k-points, spin-polarised): 3.9 min on 16 vCPUs (AMD EPYC).", "r²SCAN+U single point with independent-particle optics (78 atoms, 72 k-points, 1 k-point for the optics, 164 empty bands, spin-polarised): 8.8 min on 16 vCPUs (AMD EPYC).", "Together these used 4.5 vCPU-hours."]}}